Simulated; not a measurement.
{"formula": "Ba2RuO2Se2", "space_group": "C2/m", "property": "altermagnetism and spin splitting", "method": {"name": "r²SCAN", "program": "dft", "known_error": "Its classing of a given order agreed with a second analysis for all 137 antiferromagnets in our tests, so it is as sure as the calculated order and structure."}, "notes": ["The remaining notes are on the crystal's structure and ground state.", "r²SCAN can choose the wrong magnetic order, or give one to a crystal that really has none."], "caution": "The crystal's structure or ground state is in some doubt; see the notes after the results.", "values": {"is_altermagnet": false, "largest_spin_moment_within_a_sphere_μB": 1.11}, "structure": {"cell": {"a": 12.358, "b": 4.033, "c": 7.229, "beta": 120.27}, "sites": [["Ba", "4i", 0.19, 0, 0.727], ["Ru", "2a", 0, 0, 0], ["O", "4i", 0.1737, 0, 0.0769], ["Se", "4i", 0.46, 0, 0.7372]], "relaxed_in": "r²SCAN", "starting_structure": "a calculated one from the Alexandria database"}, "ground_state": {"method": "r²SCAN", "program": "dft", "energy_above_hull_meV_per_atom": 57, "magnetic_order": "antiferromagnetic"}, "notes_on_the_results": {"notes": ["In the calculated order, spins are opposed in all of the Ru–Ru pairs at 4.03 Å. The real crystal's pattern can be another.", "It isn't an altermagnet, since a translation takes one spin's atoms to the other's, which makes the two spins' bands the same at every k-point. None of the orders that were searched is one.", "The remaining notes are on the crystal's structure and ground state.", "Without a U, the gap in r²SCAN of a compound with moments on an open d shell can be several times too narrow.", "The ground state leaves out spin–orbit coupling, which is strong on Ru, and can change or remove the moments, and with them the order and any gap."]}}